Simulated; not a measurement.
{"formula": "TlAgZn2Cl6", "space_group": "C2/c", "property": "relaxed structure and formation energy", "method": {"name": "r²SCAN+rVV10", "program": "our DFT code"}, "notes": ["The values with spin–orbit coupling rest on a further run, with no atom moved. All the others leave it out. In our tests on six compounds, our DFT code and VASP differed by 0.01 eV per atom on average in the coupling's effect on the formation energy.", "The hull is built from a list of measured and predicted phases of these elements, in the same method. Most of those were relaxed by a learned potential and then loosely by DFT, which in a few left the potential's cell as it was.", "In our tests the cohesive energies of 22 transition metals missed by 0.4 eV per atom on average, and a compound carries its elements' errors in proportion.", "Without spin–orbit coupling, which lowers free atoms of Tl, Pb, Bi and Po, the cohesive energy is too high.", "A label such as Cl1 counts that element's sites, in the structure's order.", "The formation energy is relative to hcp Tl, fcc Ag, hcp Zn and Cl₂ molecules.", "Our list of phases has no other structure of this formula, so none was compared.", "r²SCAN+rVV10 puts Cu's and Ag's filled d levels too high, so such a compound's gap is typically 1 to 2 eV too narrow, and can close."], "caution": "Some of these results are doubtful; see the notes after them.", "structure": {"cell": {"a": 12.748, "b": 13.588, "c": 6.247, "beta": 97.7}, "sites": [["Tl", "4e", 0, 0.1011, 0.25], ["Ag", "4e", 0, 0.7162, 0.25], ["Zn", "8f", 0.195, 0.4205, 0.2594], ["Cl", "8f", 0.1181, 0.286, 0.1044], ["Cl", "8f", 0.1298, 0.0972, 0.7191], ["Cl", "8f", 0.1414, 0.4326, 0.598]], "relaxed_in": "r²SCAN+rVV10", "before_relaxation": {"source": "a calculated one from the Alexandria database", "space_group": "C2/c", "cell": {"a": 13.372, "b": 14.152, "c": 6.55, "beta": 101.4}, "sites": [["Tl", "4e", 0, 0.1075, 0.25], ["Ag", "4e", 0, 0.6801, 0.25], ["Zn", "8f", 0.2002, 0.4242, 0.2343], ["Cl", "8f", 0.1197, 0.2923, 0.0814], ["Cl", "8f", 0.1295, 0.0848, 0.7142], ["Cl", "8f", 0.1407, 0.44, 0.5479]]}}, "values": {"formation_energy_eV_per_atom": -1.202, "energy_above_hull_meV_per_atom": 41, "cohesive_energy_eV_per_atom": 2.88, "band_gap_eV": 3.59, "gap_is_direct": false, "least_direct_gap_eV": 3.68, "density_g_per_cm3": 4.06, "volume_Å3_per_atom": 26.81, "magnetic_order": "none", "formation_energy_with_spin_orbit_eV_per_atom": -1.182, "band_gap_with_spin_orbit_eV": 3.57, "least_direct_gap_with_spin_orbit_eV": 3.65, "dimensions_of_bonding": 3, "is_polar": false, "nearest_neighbours_Å": {"Zn–Cl": 2.23, "Ag–Cl": 2.51, "Tl–Cl": 3.13}, "neighbours": {"Tl": "6 Cl (2 at 3.13, 2 at 3.17 and 2 at 3.18 Å)", "Ag": "6 Cl (2 at 2.51, 2 at 2.95 and 2 at 3.05 Å, the nearest two 179° apart)", "Zn": "4 Cl (2 at 2.23, 1 at 2.30 and 1 at 2.31 Å) [ZnCl₄ tetrahedron, angles 103 to 116°]", "Cl1": "1 Zn at 2.23 Å, 1 Ag at 2.51 Å (Zn–Cl–Ag 125°) and 1 Tl at 3.13 Å", "Cl2": "1 Zn at 2.23 Å, 1 Ag at 3.05 Å and 2 Tl at 3.17 and 3.18 Å", "Cl3": "2 Zn at 2.30 and 2.31 Å (111° apart) and 1 Ag at 2.95 Å"}, "shortest_distances_of_other_pairs_Å": {"Zn–Zn": 3.8, "Tl–Ag": 3.99}, "lowest_mixture_of_other_formulas": [{"formula": "ZnCl2", "space_group": "P4_2/nmc", "share_of_atoms": 0.45, "formation_energy_eV_per_atom": -1.424, "structure_is_from": "the Materials Project"}, {"formula": "Tl2ZnCl4", "space_group": "P2_1/m", "share_of_atoms": 0.35, "formation_energy_eV_per_atom": -1.335, "structure_is_by_analogy": true}, {"formula": "AgCl", "space_group": "Fm-3m", "share_of_atoms": 0.2, "formation_energy_eV_per_atom": -0.673, "structure_is_from": "the Materials Project"}], "energy_above_that_mixture_meV_per_atom": 41}, "notes_on_the_results": {"notes": ["DFT reaches this structure both by itself and after a learned potential has taken the relaxation's first steps. No distortion of lower symmetry was looked for, except any that an order of spins or orbitals brings, so the crystal may be unstable against one.", "The crystal's relaxation moved far from the starting structure.", "Through its 6 Cl, Tl shares edges with 2 Tl and 3 Ag, and corners with 6 Zn. Through its 6 Cl, Ag shares edges with 3 Tl, and corners with 8 Zn. Through its 4 Cl, Zn shares corners with 3 Tl, 4 Ag and 2 Zn (Zn–Cl–Zn 111°).", "No moments survive from a start with parallel spins.", "The band gap is indirect, from the zone-boundary point k = (0, 1, 0) to Γ. The least direct gap lies at Γ. Here k is in the reciprocal axes of the conventional cell."], "on_the_method": {"known_error": "On compounds with a large volume per atom in our tests, it missed measured formation enthalpies by 0.06 eV per atom and volumes by 1.7% on average. Its competing phases and elements may have used any of our builds. Put on one zero, their energies agreed within 0.13 meV per atom in nine of ten, but about one magnetic run in fifty ended in another state."}}, "run_times": {"relaxation_and_ground_state": ["The learned potential PET-MAD, first guess at the structure, which DFT may not use (20 atoms): 11 s on 4 vCPUs (Intel Xeon).", "Our DFT code, r²SCAN+rVV10 single point, 2 runs (20 atoms, 24 k-points, spin-polarised): 14 to 15 s each on 16 vCPUs (Intel Xeon).", "Our DFT code, r²SCAN+rVV10 single point (20 atoms, 12 k-points): 14 s on 4 vCPUs (Intel Xeon).", "Our DFT code, r²SCAN+rVV10 relaxation, 5 runs (20 atoms): from 6 s (12 k-points, 3 steps) to 19 s (12 k-points, 7 steps) on 16 vCPUs (Intel Xeon), summing to 69 s.", "Our DFT code, r²SCAN+rVV10 single point with band energies, 2 runs (20 atoms, 24 k-points): 9 s (bands at 10 k-points) and 18 s (bands at 66 k-points) on 16 vCPUs (Intel Xeon).", "Our DFT code, r²SCAN+rVV10+SOC single point with band energies (20 atoms, 12 k-points, bands at 11 k-points): 20 s on 16 vCPUs (Intel Xeon).", "Together these used 40 vCPU-minutes."]}}